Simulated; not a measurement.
{"formula": "Ta3Co8Al", "space_group": "P3m1", "property": "orbital make-up of the electronic states", "method": {"name": "r²SCAN, with Löwdin's projections of the states", "program": "our DFT code", "known_error": "In our tests on 61 crystals, our DFT code and VASP agreed within 0.05 eV on a centre and 1 point on a share nine times in ten, but another choice of orbitals often changes a share by 10 to 60% of itself, and typically moves a centre by 0.1 eV, or by 0.3 for an early metal's d and 0.7 for a metal's p."}, "notes": ["Our DFT code projects the states on free atoms' orbitals, made orthogonal by Löwdin's method, and our own script averages over energy, so counts and shares are approximate.", "A shell's centre is the mean energy of the middle 80% of its filled states, over all its element's atoms, and its marks are the means around their 10% and 90% points. Its count includes its share of the bonds, so a formally empty shell has one too.", "Energies are from the Fermi level, and states are counted down to −12 eV, or −17 for Ta 5d and Al 3p. A shell may have gaps between its marks, so its centre is a mean and needn't be a level. Weight in a distant band can pull a mark far out, and the centre too.", "Densities of states are of both spins, and are converged to about 5%, except beside narrow peaks and in dips. Those at the Fermi level are averaged over about 0.1 eV, so beside a steep edge they take in its tail.", "The rest of the states lies in shells that aren't named, such as most elements' outer s, or in no orbital, as between the atoms. Most metals' empty p shells aren't projected on, so their neighbours' counts and shares take in part of that weight.", "These states are calculated without spin–orbit coupling, which would split Ta 5d.", "The remaining notes are on the crystal's structure and ground state.", "r²SCAN puts the magnetic metals Cr, Fe and Co too low in energy beside many of their compounds, so one that has been made can seem unstable, most of all where that element is among its competing phases.", "r²SCAN can give a metal moments that are too large, or that the real one lacks, and can choose the wrong order."], "caution": "The crystal's structure or ground state is in some doubt; see the notes after the results.", "structure": {"cell": {"a": 4.74, "c": 7.787}, "sites": [["Ta", "1a", 0, 0, 0], ["Ta", "1a", 0, 0, 0.3753], ["Ta", "1b", "1/3", "2/3", 0.5039], ["Co", "1c", "2/3", "1/3", 0.4339], ["Co", "1c", "2/3", "1/3", 0.9341], ["Co", "3d", 0.496, 0.504, 0.1842], ["Co", "3d", 0.8368, 0.1632, 0.6888], ["Al", "1b", "1/3", "2/3", 0.8794]], "relaxed_in": "r²SCAN", "starting_structure": "a guess, made by putting other elements into another crystal's structure, and relaxing or resizing it with learned potentials"}, "values": {"filled_shells": {"Ta 5d": {"electrons_per_atom": 4.2, "centre_eV": -2.66, "lower_mark_eV": -5.3, "upper_mark_eV": -0.3}, "Co 3d": {"electrons_per_atom": 7.8, "centre_eV": -2.8, "lower_mark_eV": -4.7, "upper_mark_eV": -0.8}, "Al 3p": {"electrons_per_atom": 2.6, "centre_eV": -4.04, "lower_mark_eV": -6.8, "upper_mark_eV": -1.1}}, "states_at_the_fermi_level_per_eV_per_atom": 1.06, "mean_states_per_eV_per_atom_in_ranges_from_the_fermi_level": {"−1.5 to 0 eV": 0.9, "−0.3 to 0 eV": 1.28, "0 to 0.3 eV": 0.97, "0 to 1.5 eV": 0.98}, "shares_at_the_fermi_level_percent": {"Co 3d": 70, "Ta 5d": 22, "Al 3p": 2, "the rest": 7}, "states_at_the_fermi_level_per_eV_per_atom_of_its_element": {"Ta 5d": 0.93, "Co 3d": 1.11, "Al 3p": 0.22}}, "ground_state": {"method": "r²SCAN", "program": "our DFT code", "energy_above_hull_meV_per_atom": 100, "magnetic_order": "ferromagnetic", "kind_of_order_is_decided_in_this_method": false}, "notes_on_the_results": {"notes": ["Within 1.5 eV of the Fermi level the density of states, per eV and atom and averaged over about 0.1 eV, is highest (1.33) at −0.15 eV. Within 1.5 eV of the Fermi level it is lowest (0.55) at −1.10 eV.", "The remaining notes are on the crystal's structure and ground state.", "The magnetic order is undecided, since the lowest states are too close to rank with confidence."]}, "run_times": {"this_property": ["Our DFT code, r²SCAN single point with density of states (12 atoms, 405 k-points, 2,304-point k-mesh for the density of states, spin-polarised): 90 s on 16 vCPUs (AMD EPYC)."]}}